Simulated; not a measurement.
{"formula": "Cu3VSe4", "space_group": "P-43m", "property": "self-trapping of a carrier as a small polaron", "of": {"carrier": "hole"}, "method": {"name": "r²SCAN supercell at one k-point, searched from several distortions in PBEsol, with the carrier's self-interaction avoided by taking its energy from an orbital of the distorted, neutral cell and its forces from a run with a twentieth of it", "program": "VASP 6.6.1, with our DFT code for the permittivities", "known_error": "In 34 cases in oxides and halides, of which only three were free holes, it agreed with measurement on whether a carrier traps itself."}, "notes": ["A starting distortion around a single atom was calculated for Cu and Se, and for no other element.", "The remaining notes are on the crystal's structure and ground state.", "r²SCAN puts Cu's and Ag's filled d levels too high, so such a compound's gap is typically 0.6 to 1.1 eV too narrow, and can close."], "structure": {"cell": {"a": 5.582}, "sites": [["Cu", "3c", 0, 0.5, 0.5], ["V", "1b", 0.5, 0.5, 0.5], ["Se", "4e", 0.2573, 0.2573, 0.2573]], "relaxed_in": "r²SCAN", "starting_structure": "a calculated one from the Materials Project"}, "values": {"trapping_energy_eV": 0.0}, "ground_state": {"method": "r²SCAN", "program": "our DFT code", "energy_above_hull_meV_per_atom": 0, "magnetic_order": "none"}, "notes_on_the_results": {"notes": ["The supercell has 48 atoms, and its images lie 9.7 Å apart. In that cell, at one mean-value k-point, away from Γ, VASP relaxed five starting distortions with PBEsol, in which none bound the hole, and then the likeliest of them with r²SCAN. In r²SCAN, at that k-point, the undistorted cell's highest filled orbital is 56% on Cu and 44% on Se, counting only what lies within spheres about the atoms.", "No self-trapped hole was found. From the likeliest starting structure it spread too far to count as localised in both functionals, even when the forces that it exerts on the atoms were artificially increased. So the trapping energy is given as 0. A large polaron, wider than the cell, isn't ruled out."]}, "run_times": {"this_property": ["Our DFT code, r²SCAN single point (8 atoms, 54 k-points): 7 s on 4 vCPUs (AMD EPYC).", "Our DFT code, r²SCAN DFPT Γ-point phonons, permittivity and Born charges with their ground state (8 atoms, 128 k-points, further k-points of its own for the field's response): 59 s on 4 vCPUs (AMD EPYC 9R45).", "pydefect, finite-size charge corrections: 3 s on 4 vCPUs (AMD EPYC)."]}}